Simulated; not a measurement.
{"formula": "LiAgBr3", "space_group": "Cc", "property": "relaxed structure and formation energy", "method": {"name": "r²SCAN+rVV10", "program": "dft"}, "notes": ["A learned potential took the relaxation's first steps, and DFT finished it. No distortion of lower symmetry was looked for, except any that an order of spins or orbitals brings, so the crystal may be unstable against one.", "The hull is built from a list of measured and predicted phases of these elements, in the same method. Most of those were relaxed by a learned potential and then loosely by DFT, which in a few left the potential's cell as it was.", "In our tests the cohesive energies of 22 transition metals missed by 0.4 eV per atom on average, and a compound carries its elements' errors in proportion.", "The states at the Fermi level are averaged over about 0.1 eV.", "A label such as Br1 counts that element's sites, in the structure's order.", "The formation energy is relative to bcc Li, fcc Ag and solid Br₂."], "caution": "Some of these results are doubtful; see the notes after them.", "values": {"formation_energy_eV_per_atom": -0.846, "energy_above_hull_meV_per_atom": 34, "cohesive_energy_eV_per_atom": 2.69, "band_gap_eV": 0.0, "states_at_fermi_level_per_eV_per_atom": 0.37, "unenhanced_sommerfeld_coefficient_mJ_per_K2_per_mol_of_atoms": 0.88, "density_g_per_cm3": 4.78, "volume_Å3_per_atom": 24.66, "magnetic_order": "none", "dimensions_of_bonding": 3, "is_polar": true, "nearest_neighbours_Å": {"Ag–Br": 2.59, "Li–Br": 2.65}, "neighbours": {"Li": "6 Br at 2.65 to 2.93 Å [LiBr₆ octahedron, uneven bonds, angles 82 to 101°]", "Ag": "6 Br at 2.59 to 2.85 Å [AgBr₆ octahedron, uneven bonds, angles 86 to 96°]", "Br1": "2 Ag at 2.59 and 2.85 Å and 2 Li at 2.65 and 2.93 Å", "Br2": "2 Ag at 2.61 and 2.85 Å and 2 Li at 2.67 and 2.76 Å", "Br3": "2 Ag at 2.68 Å and 2 Li at 2.73 and 2.75 Å"}, "shortest_distances_of_other_pairs_Å": {"Li–Ag": 3.47}, "lowest_mixture_of_other_formulas": [{"formula": "Ag3Br4", "space_group": "C2/m", "share_of_atoms": 0.467, "formation_energy_eV_per_atom": -0.397, "structure_is_by_analogy": true}, {"formula": "LiBr", "space_group": "Fm-3m", "share_of_atoms": 0.4, "formation_energy_eV_per_atom": -1.736, "structure_is_from": "the Materials Project"}, {"formula": "Br2", "share_of_atoms": 0.133}], "energy_above_that_mixture_meV_per_atom": 34}, "structure": {"cell": {"a": 11.355, "b": 6.969, "c": 7.209, "beta": 120.19}, "sites": [["Li", "4a", 0, 0.2405, 0], ["Ag", "4a", 0.1831, 0.25, 0.5569], ["Br", "4a", 0.0957, 0.4238, 0.7816], ["Br", "4a", 0.2534, 0.0993, 0.2959], ["Br", "4a", 0.4344, 0.3936, 0.7959]], "relaxed_in": "r²SCAN+rVV10", "before_relaxation": {"source": "a calculated one from the Alexandria database", "space_group": "Cc", "cell": {"a": 11.391, "b": 7.292, "c": 7.304, "beta": 119.64}, "sites": [["Li", "4a", 0, 0.2403, 0], ["Ag", "4a", 0.1802, 0.251, 0.5554], ["Br", "4a", 0.0915, 0.4195, 0.7757], ["Br", "4a", 0.2499, 0.1095, 0.2944], ["Br", "4a", 0.4326, 0.3863, 0.7926]]}}, "notes_on_the_results": {"notes": ["Through its 6 Br, Li shares a face with 1 Ag, edges with 3 Ag, and corners with 6 Li (Li–Br–Li 128 to 133°) and 3 Ag. Through its 6 Br, Ag shares a face with 1 Li, edges with 3 Li, and corners with 3 Li and 6 Ag (Ag–Br–Ag 133 to 136°).", "Another structure of this formula, one built by analogy with a form of KAgBr₃, in space group R3c, lies 2 meV per atom above the crystal, which counts as a tie, and has nearly the same volume.", "No lower state came from starting with parallel or opposed spins.", "By the formula's charges, there are holes on its Ag or its anions, which r²SCAN+rVV10 may spread too far. So the real crystal may have moments or a gap, as most other salts with such holes do in our calculations."], "on_the_method": {"known_error": "On compounds with a large volume per atom in our tests, it missed measured formation enthalpies by 0.06 eV per atom and volumes by 1.7% on average. Its competing phases and elements may have used any of our builds. Put on one zero, their energies agreed within 0.13 meV per atom in nine of ten, but about one magnetic run in fifty ended in another state."}}, "run_times": {"relaxation_and_ground_state": ["The learned potential PET-MAD, first guess at the structure, which DFT may not use (10 atoms): 11 s on 4 vCPUs (AMD EPYC).", "r²SCAN+rVV10 single point, 6 runs (10 atoms): from 20 s (72 k-points, light settings) to 40 s (48 k-points, spin-polarised) on 4 vCPUs (Intel Xeon), summing to 3.1 min.", "r²SCAN+rVV10 single point, 11 runs: from 7 s (10 atoms, 72 k-points, spin-polarised, light settings) to 48 s (20 atoms, 64 k-points, spin-polarised, light settings) on 16 vCPUs (Intel Xeon), summing to 3.9 min.", "r²SCAN+rVV10 relaxation (10 atoms, 144 k-points, 6 steps): 26 s on 16 vCPUs (Intel Xeon).", "r²SCAN+rVV10 single point with band energies (10 atoms, 192 k-points, bands at 264 k-points): 28 s on 16 vCPUs (Intel Xeon).", "Together these used 90 vCPU-minutes."]}}